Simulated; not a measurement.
{"formula": "ZnFeSnO4", "space_group": "P4_122", "property": "Mössbauer parameters", "of": {"nucleus": "119Sn"}, "method": {"name": "r²SCAN", "program": "dft", "known_error": "In our tests its isomer shifts missed 27 measured ones by 0.12 mm/s on average, and its splittings were typically a quarter off, and too large for tin(II)."}, "notes": ["The parameters are for atoms at rest. Velocities are for the γ ray of 23.87 keV. They are calculated without the U, on the structure and in the magnetic order that r²SCAN+U gave. The splitting has the sign of eQVzz, for the excited level's tabulated quadrupole moment Q of −132 mb (Stone, IAEA, INDC(NDS)-0833, 2021).", "The hyperfine field rests on the calculated magnetic order, leaves out its orbital and dipolar parts, and isn't given as a value. At Sb in Pd₂MnSb it was 15% too large (Phys. Rev. C 13, OSTI 7362589).", "The isomer shift is against CaSnO₃ or SnO₂, from the density at the nucleus by a straight line that is fitted to the measured shifts of 27 sites. How well it ranks similar crystals hasn't been tested.", "Spin–orbit coupling is left out, which can move the gradients at and beside Sn. In our tests it moved some heavy elements' by next to nothing, and Bi's in Bi₂Se₃ by over half.", "The gradients are those of the magnetic state, whose order, uneven filling of the orbitals or slight distortion can give a site a gradient or an asymmetry that the structure's symmetry forbids.", "The remaining notes are on the crystal's structure and ground state.", "In our tests on oxides, the gap in r²SCAN with a U missed measured ones by 0.5 eV on average, and was about as often too wide as too narrow.", "r²SCAN+U can choose the wrong magnetic order, or give one to a crystal that really has none."], "caution": "Some of these results are doubtful; see the notes after them.", "values": {"sites": {"Sn": {"isomer_shift_mm_per_s": 0.3, "quadrupole_splitting_mm_per_s": 0.32, "Vzz_1e21_V_per_m2": -3.66, "asymmetry": 0.61, "Vzz_axis": "at 50° to its shortest bond (to O)", "contact_hyperfine_field_T": null}}}, "structure": {"cell": {"a": 6.215, "c": 8.613}, "sites": [["Zn", "4a", 0, 0.2319, 0], ["Fe", "4c", 0.2435, 0.2435, 0.375], ["Sn", "4b", 0.5, 0.2404, 0], ["O", "8d", 0.0189, 0.2572, 0.7565], ["O", "8d", 0.2579, 0.476, 0.9905]], "relaxed_in": "r²SCAN+U (U = 2.5 eV on Fe)", "starting_structure": "a calculated one from the Open Quantum Materials Database"}, "ground_state": {"method": "r²SCAN+U", "program": "dft", "energy_above_hull_meV_per_atom": 19, "magnetic_order": "antiferromagnetic"}, "notes_on_the_results": {"notes": ["At Sn the calculation gives a contact hyperfine field of zero.", "By Löwdin's projections, Sn's valence shell holds 0.86 s and 1.53 p electrons, of which the p orbital along the axis of Vzz holds 0.52 electrons, and the two across it 0.50 each on average. These counts move charge from anions to cations, so they compare only between sites with like neighbours, and to about 0.03 electron. In our tests an imbalance of under 0.2 electron followed the gradient poorly. In a few test crystals an s electron was worth about +3.6 mm/s of shift, and a p electron −0.4.", "By the DFT code in r²SCAN the crystal is a metal, with moments of up to 3.30 μB, so these values are of another state than the DFT code's in r²SCAN+U.", "The remaining notes are on the crystal's structure and ground state.", "The lowest calculated mixture of competing phases rests on the fitted energy of Fe, with which that metal's compounds are usually off by 0.1 eV for each of its atoms, and seldom by over 0.3. Alloys and other metal-rich compounds of Fe are left out in r²SCAN+U, and one of them might lower the mixture.", "The electrons with a U may settle in several states, and this is the lowest that a search found in this cell."]}, "run_times": {"this_property": ["r²SCAN single point (28 atoms, 36 k-points, spin-polarised): 3.8 min on 4 vCPUs (Intel Xeon).", "r²SCAN single point, 2 runs (28 atoms, 256 k-points, spin-polarised): 2.4 to 2.9 min each on 16 vCPUs (Intel Xeon).", "r²SCAN single point with electric field gradients, 2 runs (28 atoms, spin-polarised): 87 s (150 k-points) and 2.8 min (294 k-points) on 16 vCPUs (Intel Xeon).", "Together these used 2.8 vCPU-hours."]}}